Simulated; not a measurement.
{"formula": "BaCaMg10", "space_group": "Pmmm", "property": "electric field gradients and quadrupole couplings", "method": {"name": "r²SCAN", "program": "dft", "known_error": "In our tests on 74 crystals, 83 quadrupole couplings of various elements lay typically 10% from the measured ones, and within 25% four times in five, though small ones can be far off."}, "notes": ["The gradients are for atoms at rest. Vzz is the tensor's principal value of largest size. A coupling is the size of eQVzz/h, for the isotope's tabulated quadrupole moment Q (Stone, IAEA, INDC(NDS)-0833, 2021). A site's number counts its element's sites in the structure's order."], "caution": "Some of these results are doubtful; see the notes after them.", "structure": {"cell": {"a": 5.026, "b": 6.192, "c": 10.772}, "sites": [["Ba", "1a", 0, 0, 0], ["Ca", "1g", 0, 0.5, 0.5], ["Mg", "1d", 0.5, 0, 0.5], ["Mg", "1f", 0.5, 0.5, 0], ["Mg", "2q", 0, 0, 0.342], ["Mg", "2r", 0, 0.5, 0.1774], ["Mg", "4v", 0.5, 0.2526, 0.2558]], "relaxed_in": "r²SCAN", "starting_structure": "a calculated one from the Alexandria database"}, "values": {"sites": {"Ba": {"Vzz_1e21_V_per_m2": null}, "Ca": {"Vzz_1e21_V_per_m2": 0.83, "asymmetry": 0.04, "isotope": "43Ca", "quadrupole_coupling_size_MHz": 0.823, "highest_NQR_line_MHz": 0.176}, "Mg1": {"Vzz_1e21_V_per_m2": 0.94, "asymmetry": 0.02, "Vzz_axis": "along b", "isotope": "25Mg", "quadrupole_coupling_size_MHz": 4.52, "highest_NQR_line_MHz": 1.36}, "Mg2": {"Vzz_1e21_V_per_m2": 0.53, "asymmetry": 0.39, "Vzz_axis": "along b", "isotope": "25Mg", "quadrupole_coupling_size_MHz": 2.56, "highest_NQR_line_MHz": 0.746}, "Mg3": {"Vzz_1e21_V_per_m2": -0.73, "asymmetry": 0.02, "Vzz_axis": "along a", "isotope": "25Mg", "quadrupole_coupling_size_MHz": 3.5, "highest_NQR_line_MHz": 1.05}, "Mg4": {"Vzz_1e21_V_per_m2": -0.97, "asymmetry": 0.02, "Vzz_axis": "along a", "isotope": "25Mg", "quadrupole_coupling_size_MHz": 4.65, "highest_NQR_line_MHz": 1.4}, "Mg5": {"Vzz_1e21_V_per_m2": 0.65, "asymmetry": 0.07, "Vzz_axis": "at 59° to its shortest bond (to Mg)", "isotope": "25Mg", "quadrupole_coupling_size_MHz": 3.13, "highest_NQR_line_MHz": 0.939}}}, "ground_state": {"method": "r²SCAN", "program": "dft", "energy_above_hull_meV_per_atom": 44, "magnetic_order": "none"}, "notes_on_the_results": {"notes": ["In 10²¹ V/m², Vzz comes out as +0.48 (asymmetry 0.88) at Ba. That isn't given as a value, since it changes much with the k-points.", "At Ca, a coarser mesh of k-points may change the gradient by up to a quarter, or by 0.04 × 10²¹ V/m² where it is small.", "Where the asymmetry is near 1, Vzz's sign and axis say little."]}, "run_times": {"this_property": ["r²SCAN single point with electric field gradients, 2 runs (12 atoms): 8 s (280 k-points) and 15 s (576 k-points) on 16 vCPUs (AMD EPYC)."]}}